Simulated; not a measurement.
{"film": "amorphous In–Ga oxide (In:Ga = 1:2)", "defect": "an oxygen vacancy", "method": "Plane-wave PAW DFT in VASP 6.6.1, with the potentials In_d, Ga_d_GW, Zn, O and H, at 450 eV, in a periodic amorphous cell of about 72 metal atoms, made self-consistent at the one k-point (¼, ¼, ¼). Each run begins with a rough one in PBEsol, which in a charged cell gives a BRMIX warning, as it starts from neutral atoms. Every run is a single point at a structure that r²SCAN relaxed in our DFT code, in a cell that a learned potential had quenched. A defect's structure is a minimum from a search about one site. It needn't be the lowest there, nor its charge the stable one. The cell has one defect for about 100 O, and a uniform background cancels any charge. Its O are matched to the perfect film's by the least movement, which also names any vacant site, and a distance from the defect is from the nearest of that site and its H. r²SCAN and LAK are meta-GGAs, and HSE06 is a screened hybrid. A shift is a core electron's binding energy, as XPS sees it, less its element's mean in the perfect cell. An initial-state shift has no hole, and is that of the depth of r²SCAN's 1s level, for the metals too. A shift with the hole comes from the cost in total energy of taking an electron from one atom's O 1s, In 3d, Ga 2p or Zn 2p shell and out of the cell, while the valence electrons relax, without spin, and the atoms and the other core electrons are held. That cost less the 1s level's depth is set against its mean over eight O, or two atoms of that metal, drawn at random from the perfect cell, and the difference is added to the initial-state shift. A defect's cell is aligned with the perfect one on the levels of the half of the atoms that lie furthest from the defect. The atoms described are any hydroxyl's O, the nearest metal to any H on metal and, where electrons are trapped, the nearby metal or pair of metals whose spheres gain most s electrons in r²SCAN. Beside an H, those must also match the metals that hold the electrons in our DFT code. If that leaves no O or no metal, the most changed one is added, which is that within 4 Å whose 1s level the defect moves most, up or down. In, Ga and Zn count as bonded to O within 2.65, 2.35 and 2.5 Å, and to H within 2.45, 2.2 and 2.25, and H to O within 1.3.", "film's_making": "The film is modelled by 8 cubic, periodic and stoichiometric cells of 180 atoms, with no surface and no hydrogen of their own. A learned potential cooled each from a melt, at 10 K/ps from 1,900 to 700 K, at no pressure. r²SCAN relaxed the cells to zero pressure, though a cube keeps a shear stress of about 1 GPa, and aged them: it put a vacancy (neutral, and +2) or a proton at each O, or a hydride beside each metal atom, relaxed, undid that and relaxed again, and kept any form that was over 0.04 eV lower with no O–O or metal–metal bond. A wider search can still find lower ones. A sputtered or ALD film isn't made so, and its structure may differ.", "known_errors": "An initial-state shift can have the wrong sign beside a defect: in our first 450 or so defects, r²SCAN's hole added 0.4 to 1.0 eV at a hydroxyl, and took 0.3 to 1.0 eV from a metal with trapped electrons, 0.2 ± 0.1 from a hydride's metal and 0.1 ± 0.2 from an O beside a vacancy. Beside a charged defect that was alone, with no free carriers, the shifts would be roughly 0.2 eV higher for each positive charge and lower for each negative one, which can be 100% of them, and that isn't added. The few drawn atoms leave the zero of the shifts with a hole unsure by about 0.04 eV, or 8% of a shift of 0.5 eV. In five defects' cells, a cutoff of 600 eV or four k-points moved r²SCAN's shifts by at most 0.01 eV, or 2% of their mean size. Between gases, such shifts were within about 5% of those of PySCF with all electrons, though each metal had only two or three gases. No larger cell was tried, and no second code has repeated a film.", "lab_check": "Against hydroxyls' measured O 1s shifts in eight crystalline hydroxides and oxyhydroxides, r²SCAN's were 14% (0.16 eV) off on average, mostly too small, which passes our bar of 25%. LAK's and HSE06's were 12% off. In amorphous InGaZnO₄, ZnGa₂O₄ and ZnAl₂O₄, seven separations of O 1s from a metal's line, less the same in that metal's own oxide, were 92% (0.23 eV) off in r²SCAN, which misses that bar, though the sources themselves scatter by 0.1 to 0.3 eV. The shifts of metal–metal bonds in GaSe and InSe had the right sign and were 33% too small, but are too few for a test. No shift at a vacancy or a hydride was checked.", "series": "XPS shifts: oxygen vacancies in amorphous In–Ga oxide (In:Ga = 1:2)", "cell": {"name": "cell 3, site 99", "atoms_with_no_defect": "In24 Ga48 O108", "side_Å": 12.97, "film's_density_g/cm³": 5.82}, "charge": "+2", "metals_about_the_vacant_site_in_the_perfect_film": "Ga3", "atoms_within_4_Å_of_the_defect_or_described_below,_by_their_numbers_in_this_cell,_xyz_in_Å": "the vacant site: 0.00 0.00 0.00; O 72: -1.15 0.99 -0.26; Ga 30: 0.37 2.05 0.03; Ga 62: 1.45 -1.84 -0.71; Ga 59: -2.25 0.31 1.07; O 173: -1.15 -0.38 2.37; O 78: 0.23 -2.08 -1.99; O 138: 2.71 -0.59 -0.89; O 75: 2.20 -0.05 2.05; O 152: 2.24 2.04 0.15; O 168: 0.11 2.58 1.73; In 3: 0.48 0.99 3.01; O 109: -1.44 -2.95 0.22; Ga 61: 3.21 0.47 0.57; O 156: 0.15 2.94 -1.54; O 136: -0.60 0.72 -3.21; In 7: -1.77 1.99 -2.07; O 139: -3.36 -0.94 0.24; O 132: 1.65 -3.13 0.47; Ga 58: -1.58 -2.88 -1.65; O 106: -2.88 1.82 2.05", "atoms": [{"line": "O 1s of atom 106", "is": "the most changed O within 4 Å", "neighbours_(and_how_many_O_each_metal_has)": "Ga at 1.90 Å (4 O), Ga at 2.02 Å (5 O), In at 2.04 Å (4 O)", "from_the_defect_Å": 3.97, "in_the_perfect_film": "Ga at 1.79 Å (4 O), In at 2.02 Å (5 O), In at 2.12 Å (6 O)", "moved_from_there_Å": 1.11, "initial-state_shift_in_r²SCAN_eV": 0.29, "of_which_the_change_from_the_perfect_film_eV": 0.96, "shift_with_the_hole_eV": {"r²SCAN": 0.22, "LAK": 0.23, "HSE06": 0.23}}, {"line": "Ga 2p of atom 62", "is": "the most changed metal within 4 Å", "neighbours": "O at 1.77, 1.78 and 1.78 Å; nearest metal Ga at 2.88 Å", "from_the_defect_Å": 2.45, "in_the_perfect_film": "O at 1.85, 1.85, 1.85 and 1.88 Å; nearest metal Ga at 3.08 Å", "moved_from_there_Å": 0.59, "initial-state_shift_in_r²SCAN_eV": 0.91, "of_which_the_change_from_the_perfect_film_eV": 0.85, "shift_with_the_hole_eV": {"r²SCAN": 1.0, "LAK": 0.96, "HSE06": 1.08}}], "other_atoms_within_4_Å": {"columns": "the atom (and its neighbours), its distance from the defect in Å, its initial-state shift in r²SCAN, and the change in that from the perfect film, in eV", "rows": ["O 72 (InGa2, was In2Ga) 1.54 0.26 0.54", "Ga 30 (4 O) 2.09 0.01 0.02", "Ga 59 (4 O) 2.51 0.08 -0.11", "O 173 (InGa2) 2.66 0.10 -0.10", "O 78 (Ga3) 2.89 0.81 0.54", "O 138 (Ga3) 2.91 0.68 0.50", "O 75 (InGa2) 3.01 -0.30 0.09", "O 152 (InGa2) 3.03 0.26 0.01", "O 168 (In2Ga) 3.10 -0.28 0.30", "In 3 (5 O, was 6 O) 3.21 0.08 0.29", "O 109 (InGa2) 3.29 0.36 -0.06", "Ga 61 (5 O) 3.30 -0.19 0.08", "O 156 (InGa2) 3.32 0.29 -0.17", "O 136 (In2Ga) 3.34 -0.67 -0.12", "In 7 (6 O, was 5 O) 3.37 -0.29 0.04", "O 139 (InGa2) 3.50 0.23 -0.06", "O 132 (InGa2) 3.57 0.41 0.35", "Ga 58 (5 O) 3.68 0.26 -0.01"]}, "initial-state_shifts_in_r²SCAN_of_the_cell's_107_O": {"mean_change_from_the_perfect_film_of_the_13_within_4_Å_eV": 0.21, "greatest_eV": {"here": 0.98, "at_the_same_sites_in_the_perfect_film": 1.06}, "number_over_+0.8_eV": {"here": 2, "at_the_same_sites_in_the_perfect_film": 1}}, "rough_addition_to_the_shifts_beside_the_defect_if_it_were_alone,_with_no_background_or_free_carriers,_as_a_point_charge_in_the_film's_calculated_static_permittivity_eV": 0.4, "mean_seconds_for_one_hole_on_16_vCPUs,_with_the_last_two_starting_from_r²SCAN's_orbitals": {"the start in PBEsol": 248, "r²SCAN": 430, "LAK": 544, "HSE06": 2814}, "run_times": ["r²SCAN ground state, with core levels and field gradients, in VASP, 2 runs (179 to 180 atoms): 783 to 1,068 s each on 16 vCPUs (Intel Xeon).", "single points with a core hole in r²SCAN, then LAK, then HSE06, in VASP, 2 runs (179 atoms): 3,982 to 4,091 s each on 16 vCPUs (AMD EPYC).", "LAK ground state, with core levels and field gradients, in VASP (179 atoms): 944 s on 16 vCPUs (AMD EPYC).", "HSE06 ground state, with core levels and field gradients, in VASP (179 atoms): 3,754 s on 16 vCPUs (Intel Xeon)."]}